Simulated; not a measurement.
{"formula": "K2Ca2NpO6", "space_group": "C2/m", "property": "band gap", "method": {"name": "HSE06, without phonons or spin–orbit coupling", "program": "dft", "known_error": "We have no test on such magnets, and in our tests on four magnetic dioxides of actinides HSE06 missed the measured gap by 0.3 eV on average."}, "notes": ["Spin–orbit coupling, which is left out, splits a partly filled f shell, and may change this gap markedly.", "Coordinates of k are in the reciprocal axes of the conventional cell.", "The remaining notes are on the crystal's structure and ground state.", "A partly filled 5f shell has several states in r²SCAN, and a calculation can end in one that is up to 0.1 eV per atom above the lowest, with another gap and another ranking of the magnetic orders.", "The ground state's moments on neptunium are the spins alone, without the orbital moments that spin–orbit coupling brings. The real moments on neptunium, and their order, may be quite different, or they may vanish.", "r²SCAN puts the filled 5f levels of neptunium too high and the empty ones too low, so the real gap may be much wider than r²SCAN's, as it was by 1.5 to 2 eV in our tests of three dioxides.", "r²SCAN can choose the wrong magnetic order, or give one to a crystal that really has none."], "caution": "The crystal's structure or ground state is in some doubt; see the notes after the results.", "structure": {"cell": {"a": 5.995, "b": 10.15, "c": 6.559, "beta": 108.5}, "sites": [["K", "4g", 0, 0.1747, 0], ["Ca", "4h", 0, 0.3362, 0.5], ["Np", "2c", 0, 0, 0.5], ["O", "4i", 0.2282, 0, 0.3213], ["O", "8j", 0.2061, 0.1524, 0.6773]], "relaxed_in": "r²SCAN", "starting_structure": "a calculated one from the Alexandria database"}, "values": {"band_gap_eV": 4.33, "gap_type": "direct", "valence_top_at": "Γ", "conduction_bottom_at": "Γ", "least_direct_gap_eV": 4.33, "band_gap_with_spin_orbit_eV": null}, "ground_state": {"method": "r²SCAN", "program": "dft", "energy_above_hull_meV_per_atom": 20, "band_gap_eV": 2.24, "band_gap_with_spin_orbit_eV": 1.91, "magnetic_order": "ferromagnetic", "kind_of_order_is_decided_in_this_method": false}, "notes_on_the_results": {"notes": ["Both edges belong to the majority spin.", "The valence bands are as high at the zone-boundary point k = (0, 1, 0), to within 0.01 eV.", "HSE06 with spin–orbit coupling isn't set up here for magnets. The change that the coupling makes in r²SCAN would leave a gap of 4.01 eV, but what it does to this partly filled shell there needn't hold in HSE06.", "The remaining notes are on the crystal's structure and ground state.", "The magnetic order is undecided, since the lowest states are too close to rank with confidence."]}, "run_times": {"this_property": ["HSE06 single point with band energies, 2 runs (11 atoms, 36 k-points, bands at 4 k-points, spin-polarised): 1.7 to 3.5 min each on 16 vCPUs.", "PBEsol+U single point, 2 runs (11 atoms, 18 k-points, spin-polarised): 11 to 14 s each on 4 vCPUs (Intel Xeon).", "PBEsol+U search for the lowest filling of the orbitals (11 atoms, 18 k-points, spin-polarised, light settings): 68 s on 4 vCPUs (Intel Xeon).", "Together these used 88 vCPU-minutes."]}}